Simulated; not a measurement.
{"material": "amorphous SiO₂/largely crystalline HfO₂ with an oxide layer of 50% Ge and 50% Sr", "family": "dipole layers between amorphous silica and largely crystalline hafnia", "design": {"dopant": "Ge", "codopant": "Sr", "share": 50}, "added_cations_1e14_per_cm2": {"Ge": 3.63, "Sr": 3.63}, "method": "Learned potentials made this structure. NEP89 quenched the two films, and PET-MAD relaxed them, and then, with every mass set to 25 u, melted the middle of the stack at 5000 K, held it at 3200 K for 4.5 ps, cooled it to 1400 K in 9 ps and then to 100 K, and relaxed it. r²SCAN at 500 eV (PAW, Γ point, dipole correction) then relaxed it for up to 12 steps, towards 0.12 eV/Å. Atoms tagged 0 stayed where the potentials put them, and those tagged 2 moved as one body. The undoped stacks' and crystalline oxides' values were calculated beforehand in the DFT code, with the same PAW files. A threshold shift is the vacuum step of a blank, which is the same stack with a layer of HfO₂, less this stack's.", "check_against_measurements": "This method missed its check: for six elements, differences between mean shifts were 0.32 V off, where 0.25 was allowed and predicting no change gives 0.44. That supports a large change's direction, and not its size. The other quantities are unchecked. No measured shift was compared for Ge. Measured with Sr alone, in other stacks: the most negative of five caps of unknown dose (Kirsch et al., Applied Physics Letters, 2008), whose shifts were 0.25 to 0.6 V in size (Sivasubramani et al., VLSI Symposium 2007).", "limits": "There is no silicon channel, gate metal or fixed charge, and the layer was put at the interface by hand. The potentials have no explicit long-range electrostatics. PET-MAD's energies favour large dipoles more than r²SCAN's do, so it probably exaggerates differences between layers. The slab's free faces can set its gap. The melt's height is fixed by an assumed volume for each oxide, which the added thickness mostly repeats.", "note": "This is one small glass. Its step scatters from glass to glass by 0.6 to 1.2 V, depending on the layer, so only the mean of many is a prediction. A state's shares are as the DFT code divides it among the atoms, and another division would give other shares.", "zero_of_the_shifts": "The blank only adds HfO₂ to HfO₂, which should shift nothing, yet its vacuum step lies 0.26 ± 0.05 V from that of the stack with no layer, for an unknown cause. So the zero of these shifts is unsure by about that much, and those from the blank were mostly more negative than the measured ones.", "threshold_shift_of_all_cells_V": {"mean": -0.64, "standard_error": 0.074, "cells": 128, "mean_from_the_stack_with_no_layer": -0.375}, "r2SCAN": {"vacuum_step_hafnia_less_silica_eV": -1.227, "slab_gap_eV": 4.122, "highest_filled_state_shares": {"O": 0.95, "Si": 0.0, "Hf": 0.04, "Ge": 0.0, "Sr": 0.01}, "lowest_empty_state_shares": {"O": 0.63, "Si": 0.04, "Hf": 0.11, "Ge": 0.11, "Sr": 0.11}, "threshold_shift_V": 0.125, "largest_force_left_eV_per_angstrom": 0.115, "dopants": {"Ge": {"effective_coordination_number": 4.11, "oxygen_bond_angstrom": 1.772, "share_of_its_oxygens_on_Si": 0.5, "share_of_its_oxygens_on_Hf": 0.31}, "Sr": {"effective_coordination_number": 4.88, "oxygen_bond_angstrom": 2.53, "share_of_its_oxygens_on_Si": 0.44, "share_of_its_oxygens_on_Hf": 0.44}}, "Si_O_Si_bridges": 43, "oxygens_on_one_Si": 10, "O_O_bonds": 0}, "structure_from_the_learned_potentials": {"cell_angstrom": [10.5, 10.5, 29.0], "elements": "O Si O Si O O Si Si O Si O Si O O O O Si O O O O Si Si O O O Si O O O O O Si O O O O Si O O O O Si O O Si Si Si O O O Si O O Si O O O O O O Si Si O O O O O Si Si Si Si O O O O O Hf O Hf O Hf O O O O Hf O O O Hf O O O Hf Hf O O O O O Hf O O O Hf O O O O O Hf Hf Hf Hf Hf Hf O O Hf O O O O Hf Hf O Hf O O Hf O Hf O O O O Hf Hf Hf O O O O O O O Ge Ge Sr Ge O Sr O Ge Sr O O O O O O Sr O", "tags": "11000111100000111010100001100110101010001001010000001100100111111111110012121112111122121221121111122122122212211212212221221212222211112212121111111111111111111111", "positions_angstrom": [[8.665, 10.059, 16.496], [6.992, 2.278, 11.213], [5.775, 4.204, 5.482], [0.482, 7.724, 6.126], [7.397, 4.171, 7.492], [0.985, 4.959, 11.692], [5.576, 10.265, 10.906], [6.608, 9.374, 13.624], [6.554, 3.544, 12.167], [7.151, 4.893, 6.045], [1.87, 5.605, 8.361], [2.647, 4.184, 8.371], [4.549, 8.046, 6.384], [10.038, 4.964, 7.357], [7.07, 2.593, 9.623], [6.786, 5.332, 10.421], [6.29, 6.69, 9.767], [0.224, 9.252, 5.581], [7.584, 7.665, 9.649], [6.677, 8.81, 7.496], [5.687, 1.308, 11.435], [1.114, 0.074, 6.034], [10.056, 5.0, 5.726], [2.691, 8.866, 8.287], [0.391, 0.531, 7.402], [10.126, 7.172, 12.278], [2.4, 4.284, 11.352], [0.072, 7.45, 7.701], [1.223, 1.496, 5.253], [10.1, 5.978, 9.822], [9.958, 9.597, 11.437], [8.544, 4.627, 5.221], [2.807, 9.194, 9.863], [0.797, 4.043, 5.245], [2.635, 3.199, 12.549], [3.434, 2.932, 5.537], [6.785, 10.111, 9.839], [5.918, 7.465, 7.015], [4.088, 4.281, 7.636], [10.306, 6.548, 5.243], [4.012, 7.007, 13.254], [8.363, 1.619, 7.587], [0.286, 5.98, 8.382], [0.999, 1.351, 11.768], [2.669, 10.062, 6.087], [7.248, 5.0, 11.937], [9.507, 0.617, 8.209], [7.537, 9.067, 8.842], [5.611, 6.534, 8.307], [2.092, 7.518, 6.074], [8.942, 9.605, 8.314], [4.738, 3.371, 6.44], [8.342, 1.747, 11.934], [9.904, 1.099, 9.699], [7.131, 2.637, 7.977], [1.788, 3.089, 7.499], [8.856, 4.916, 11.926], [5.706, 2.26, 7.21], [6.842, 6.506, 6.078], [6.706, 6.014, 13.06], [4.173, 10.012, 10.182], [0.306, 0.297, 10.789], [3.864, 6.958, 11.607], [2.59, 3.607, 9.889], [3.56, 5.403, 11.351], [2.751, 7.944, 10.944], [5.208, 7.324, 10.784], [1.551, 10.124, 10.039], [1.49, 2.099, 13.113], [10.134, 5.833, 11.443], [1.808, 2.898, 5.862], [3.081, 8.616, 6.721], [10.487, 8.291, 14.574], [2.032, 9.116, 23.774], [1.86, 7.866, 19.528], [5.532, 9.114, 23.77], [5.596, 5.913, 20.151], [0.204, 6.768, 19.548], [9.054, 7.979, 20.013], [3.783, 2.717, 23.337], [3.759, 0.428, 18.218], [3.782, 1.754, 19.674], [8.036, 8.656, 13.366], [10.49, 2.684, 17.787], [3.785, 4.186, 21.946], [7.284, 4.185, 21.955], [5.7, 4.278, 17.235], [2.041, 6.673, 23.719], [10.042, 7.742, 17.736], [0.282, 4.189, 21.958], [7.282, 2.712, 23.341], [2.159, 2.853, 19.033], [5.516, 0.402, 20.128], [9.032, 6.672, 23.726], [3.681, 6.446, 19.556], [0.254, 1.469, 19.592], [7.319, 0.423, 18.349], [8.271, 2.266, 14.946], [0.284, 5.199, 18.084], [2.036, 3.865, 23.766], [7.286, 1.46, 21.755], [5.557, 9.725, 18.305], [3.791, 6.714, 21.76], [0.275, 1.463, 21.76], [5.685, 10.264, 16.498], [5.535, 5.303, 22.243], [0.28, 9.435, 21.961], [7.285, 6.713, 21.764], [7.524, 2.877, 17.727], [3.781, 9.434, 21.954], [9.03, 3.864, 23.774], [7.177, 1.103, 16.225], [8.998, 4.087, 18.407], [3.784, 7.965, 23.347], [2.335, 9.441, 18.426], [0.282, 7.968, 23.354], [9.032, 5.304, 22.25], [7.095, 8.294, 18.346], [5.534, 1.42, 23.707], [7.282, 7.965, 23.351], [3.781, 1.459, 21.755], [9.161, 0.249, 20.1], [7.284, 9.432, 21.956], [5.534, 6.67, 23.72], [9.024, 9.429, 18.462], [0.281, 2.716, 23.344], [4.119, 5.217, 18.052], [5.533, 0.048, 22.237], [0.284, 6.715, 21.769], [9.03, 9.116, 23.779], [2.031, 0.052, 22.243], [5.53, 3.862, 23.767], [7.395, 6.736, 19.614], [2.03, 0.45, 20.157], [5.534, 5.577, 15.567], [8.989, 2.786, 19.904], [2.031, 1.424, 23.711], [9.031, 0.052, 22.244], [7.129, 1.863, 19.664], [2.035, 5.305, 22.244], [1.986, 5.478, 20.157], [9.028, 1.421, 23.718], [8.992, 5.424, 20.038], [9.786, 0.153, 13.756], [0.417, 10.426, 18.248], [5.405, 2.91, 19.245], [6.621, 0.35, 14.238], [9.783, 8.837, 13.03], [9.136, 1.76, 13.54], [8.302, 7.762, 15.81], [1.441, 3.809, 17.686], [0.106, 2.78, 13.663], [4.623, 1.988, 13.984], [4.208, 8.281, 18.762], [5.48, 6.6, 14.182], [1.464, 6.765, 15.8], [5.55, 2.651, 16.118], [5.704, 9.401, 12.269], [5.995, 8.217, 14.662], [7.421, 5.44, 17.938], [2.083, 4.304, 16.221], [2.202, 8.844, 16.633], [0.663, 0.005, 15.671], [2.302, 1.239, 14.176]]}, "structure_after_r2SCAN": {"cell_angstrom": [10.5, 10.5, 29.0], "elements": "O Si O Si O O Si Si O Si O Si O O O O Si O O O O Si Si O O O Si O O O O O Si O O O O Si O O O O Si O O Si Si Si O O O Si O O Si O O O O O O Si Si O O O O O Si Si Si Si O O O O O Hf O Hf O Hf O O O O Hf O O O Hf O O O Hf Hf O O O O O Hf O O O Hf O O O O O Hf Hf Hf Hf Hf Hf O O Hf O O O O Hf Hf O Hf O O Hf O Hf O O O O Hf Hf Hf O O O O O O O Ge Ge Sr Ge O Sr O Ge Sr O O O O O O Sr O", "tags": "11000111100000111010100001100110101010001001010000001100100111111111110012121112111122121221121111122122122212211212212221221212222211112212121111111111111111111111", "positions_angstrom": [[8.619, 10.335, 16.34], [6.971, 2.36, 11.192], [5.775, 4.204, 5.482], [0.482, 7.724, 6.126], [7.397, 4.171, 7.492], [0.953, 4.993, 11.674], [5.626, 10.335, 10.86], [6.7, 9.514, 13.541], [6.529, 3.606, 12.171], [7.151, 4.893, 6.045], [1.87, 5.605, 8.361], [2.647, 4.184, 8.371], [4.549, 8.046, 6.384], [10.038, 4.964, 7.357], [7.041, 2.649, 9.604], [6.752, 5.354, 10.417], [6.27, 6.715, 9.768], [0.224, 9.252, 5.581], [7.57, 7.68, 9.664], [6.677, 8.81, 7.496], [5.685, 1.371, 11.401], [1.114, 0.074, 6.034], [10.056, 5.0, 5.726], [2.691, 8.866, 8.287], [0.391, 0.531, 7.402], [10.12, 7.236, 12.232], [2.395, 4.375, 11.35], [0.072, 7.45, 7.701], [1.223, 1.496, 5.253], [10.071, 5.988, 9.806], [10.209, 9.642, 11.354], [8.544, 4.627, 5.221], [2.856, 9.316, 9.819], [0.797, 4.043, 5.245], [2.666, 3.329, 12.569], [3.434, 2.932, 5.537], [6.855, 10.166, 9.824], [5.918, 7.465, 7.015], [4.088, 4.281, 7.636], [10.306, 6.548, 5.243], [3.996, 7.208, 13.243], [8.363, 1.619, 7.587], [0.286, 5.98, 8.382], [1.003, 1.568, 11.686], [2.669, 10.062, 6.087], [7.226, 5.057, 11.935], [9.507, 0.617, 8.209], [7.537, 9.067, 8.842], [5.611, 6.534, 8.307], [2.092, 7.518, 6.074], [8.942, 9.605, 8.314], [4.738, 3.371, 6.44], [8.365, 1.868, 11.831], [9.921, 1.152, 9.668], [7.131, 2.637, 7.977], [1.788, 3.089, 7.499], [8.832, 4.977, 11.938], [5.706, 2.26, 7.21], [6.842, 6.506, 6.078], [6.684, 6.121, 13.01], [4.274, 10.048, 10.068], [0.417, 0.438, 10.724], [3.834, 7.102, 11.587], [2.635, 3.665, 9.91], [3.493, 5.552, 11.38], [2.74, 8.119, 10.954], [5.187, 7.385, 10.76], [1.719, 10.395, 9.967], [1.504, 2.224, 13.072], [10.109, 5.879, 11.429], [1.808, 2.898, 5.862], [3.081, 8.616, 6.721], [10.621, 8.476, 14.451], [1.984, 9.624, 23.614], [1.812, 8.356, 19.474], [5.484, 9.622, 23.61], [5.553, 6.361, 19.994], [0.176, 7.231, 19.402], [8.985, 8.457, 19.911], [3.734, 3.225, 23.176], [3.697, 0.846, 18.056], [3.742, 2.185, 19.505], [8.105, 8.767, 13.241], [10.457, 3.124, 17.642], [3.737, 4.694, 21.785], [7.236, 4.693, 21.794], [5.679, 4.577, 17.178], [1.992, 7.182, 23.559], [9.981, 8.185, 17.674], [0.233, 4.697, 21.798], [7.233, 3.22, 23.181], [2.142, 3.298, 18.847], [5.478, 0.852, 19.953], [8.983, 7.18, 23.566], [3.641, 6.882, 19.393], [0.222, 1.932, 19.419], [7.256, 0.824, 18.145], [8.258, 2.517, 14.779], [0.271, 5.63, 17.934], [1.987, 4.373, 23.606], [7.238, 1.968, 21.595], [5.478, 10.149, 18.13], [3.742, 7.223, 21.6], [0.226, 1.971, 21.6], [5.573, 10.659, 16.3], [5.486, 5.812, 22.082], [0.231, 9.943, 21.8], [7.237, 7.221, 21.604], [7.534, 3.295, 17.618], [3.732, 9.943, 21.794], [8.982, 4.372, 23.614], [7.169, 1.38, 16.057], [8.984, 4.544, 18.278], [3.735, 8.474, 23.187], [2.275, 9.853, 18.294], [0.234, 8.476, 23.194], [8.984, 5.813, 22.09], [7.023, 8.725, 18.218], [5.485, 1.929, 23.546], [7.234, 8.473, 23.19], [3.733, 1.968, 21.594], [9.046, 0.772, 19.925], [7.236, 9.94, 21.796], [5.485, 7.179, 23.56], [8.943, 9.85, 18.36], [0.232, 3.225, 23.184], [4.064, 5.616, 17.923], [5.485, 0.556, 22.077], [0.236, 7.224, 21.608], [8.982, 9.624, 23.618], [1.982, 0.56, 22.083], [5.481, 4.371, 23.607], [7.348, 7.181, 19.46], [1.991, 0.928, 19.998], [5.409, 5.814, 15.498], [8.981, 3.268, 19.782], [1.982, 1.933, 23.551], [8.982, 0.56, 22.084], [7.155, 2.269, 19.483], [1.987, 5.813, 22.084], [1.934, 5.942, 19.992], [8.98, 1.93, 23.557], [8.964, 5.904, 19.882], [9.772, 0.291, 13.611], [0.355, 10.851, 18.121], [5.385, 3.329, 19.054], [6.721, 0.508, 14.098], [9.856, 8.948, 12.929], [9.141, 1.903, 13.431], [8.48, 7.945, 15.756], [1.409, 4.258, 17.509], [0.129, 2.882, 13.648], [4.589, 2.048, 14.008], [4.149, 8.706, 18.602], [5.515, 6.798, 14.118], [1.989, 7.099, 15.309], [5.578, 2.964, 16.019], [5.744, 9.466, 12.218], [6.088, 8.388, 14.61], [7.392, 5.867, 17.782], [2.05, 4.683, 16.018], [2.179, 9.16, 16.532], [0.592, 0.226, 15.569], [2.295, 1.307, 14.098]]}, "run_times": ["melt and quench of 2 cells with the learned potential PET-MAD, 64 runs (164 atoms): 3,518 to 6,139 s each on 4 vCPUs (AMD EPYC).", "r²SCAN relaxation, 128 runs (164 atoms): 112 to 991 s each on 16 vCPUs (AMD EPYC, Intel Xeon).", "HSE06 single point, 4 runs (164 atoms): 433 to 729 s each on 16 vCPUs (AMD EPYC, Intel Xeon)."]}